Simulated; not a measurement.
{"formula": "AmIF", "space_group": "P4/nmm", "property": "refractive index and optical absorption", "method": {"name": "r²SCAN+rVV10 by independent particles, moved to HSE06's gap, without excitons, local fields, phonons or spin–orbit coupling", "program": "dft", "known_error": "In our test on PbTe, whose gap spin–orbit coupling nearly closes, this method falsely made it a solar cell of 28% efficiency."}, "notes": ["Spin–orbit coupling, which is left out, splits a partly filled f shell, and may change the gap and this spectrum markedly.", "The onsets share the error of HSE06's gap. We have no test on such magnets, and in our tests on four magnetic dioxides of actinides HSE06 missed the measured gap by 0.3 eV on average.", "The remaining notes are on the crystal's structure and ground state.", "Nearly all the compounds of Am from which the hull is built are copies of like elements' compounds, so a missing competing phase is likelier than usual.", "In our tests against measurement, r²SCAN bound trivalent americium too weakly, by about 0.8 eV for each Am atom, and tetravalent by 0.4. So it can make americium divalent where it really isn't.", "r²SCAN puts the filled 5f levels of americium too high and the empty ones too low, so the real gap may be much wider than r²SCAN's, as it was by 1.5 to 2 eV in our tests of three dioxides.", "With spin–orbit coupling a gap in r²SCAN+rVV10 is usually too narrow, so it needn't be nearer the real one than the gap without.", "r²SCAN+rVV10 can choose the wrong magnetic order, or give one to a crystal that really has none."], "caution": "Some of these results are doubtful; see the notes after them.", "values": {"refractive_index_at_long_wavelengths": 2.15, "electronic_permittivity": 4.61, "refractive_index_at_589_nm": 2.27, "refractive_index_at_589_nm_by_polarisation": {"across c": 2.31, "along c": 2.19}, "birefringence_at_long_wavelengths": 0.103, "birefringence_at_589_nm": 0.119, "abbe_number": null, "onset_of_direct_absorption_at_1_per_μm_eV": 2.85, "onset_above_band_gap_eV": 0.16, "onset_of_direct_absorption_at_10_per_μm_eV": 3.12, "direct_absorption_at_589_nm_per_μm": 0, "efficiency_of_an_ideal_solar_cell_0.5_μm_thick_by_direct_absorption_percent": 6.3}, "structure": {"origin_choice": 2, "cell": {"a": 4.211, "c": 8.593}, "sites": [["Am", "2c", 0.25, 0.25, 0.1639], ["I", "2c", 0.25, 0.25, 0.663], ["F", "2a", 0.75, 0.25, 0]], "relaxed_in": "r²SCAN+rVV10", "starting_structure": "a calculated one, made by putting other elements into a structure from the Materials Project or the Crystallography Open Database, with its cell estimated from like compounds, by learned potentials and a fit to DFT's volumes"}, "ground_state": {"method": "r²SCAN+rVV10", "program": "dft", "energy_above_hull_meV_per_atom": 0, "magnetic_order": "antiferromagnetic"}, "notes_on_the_results": {"notes": ["Spin–orbit coupling takes much of r²SCAN+rVV10's gap, so this spectrum, which lacks it, may be far from the real one.", "Every transition is moved up by 1.30 eV, which makes the least direct gap 2.73 eV, as in HSE06. The band gap in HSE06 is 2.69 eV, and without phonons nothing is absorbed between the two.", "The transition across r²SCAN+rVV10's least direct gap is forbidden or nearly so: its Kane energy 2|p|²/m is under 0.01 eV. No transition at that point up to 3.0 eV higher has a mean Kane energy of 1 eV.", "The polarisations' onsets lie close together: their spread, from where one reaches 1 per μm to where all do, is 0.05 eV.", "Up to 10 eV, the mean ε₂, smoothed by 0.1 eV, has peaks of 3.3 at 4.1 eV, 1.9 at 5.1 eV and 7.9 at 7.8 eV.", "The mean index rises by 0.1330 from 656 to 486 nm, for an Abbe number of 9.5, which doesn't count, since the crystal absorbs at or near those wavelengths.", "Sunlight (AM1.5G) offers 4.1 mA/cm² above the band gap of 2.69 eV, of which a film 500 nm thick on a mirror, with no reflection at its front, absorbs 2.9. With only the radiative loss of a perfect absorber with that gap, a film's efficiency would be 6.3%.", "In a magnet one shift for all transitions is crude, and those within an ion's own shell, which colour many such crystals, are missing. Local fields would lower the index and the absorption most for light polarised perpendicular to its layers. In our tests on four layered semiconductors, that index less the one within the layers was 0.2 to 0.6 too high, so a large birefringence may be half the real one, and a small one many times too small or of the wrong sign. With Am, spin–orbit coupling could lower the edge by anything from almost nothing to about 1.2 eV, and no value from this spectrum is corrected for that. If p, d or f levels of Am and I form a band edge, spin–orbit coupling mixes them, which can brighten a weak or forbidden transition, though not one that parity forbids. r²SCAN+rVV10 misplaces the f levels of Am, so the transitions from or to them are unreliable.", "The order of its spins splits polarisations that the given structure makes alike, so the spread of the onsets is unsure, and the birefringence may owe something to that order."]}, "run_times": {"this_property": ["HSE06 single point with band energies (12 atoms, 24 k-points, bands at 5 k-points, spin-polarised): 3.4 min on 16 vCPUs (AMD EPYC).", "r²SCAN+rVV10 single point with independent-particle optics, 2 runs (12 atoms, 150 k-points, spin-polarised): 38 s (1 k-point for the optics, 67 empty bands) and 6.4 min (104 empty bands, k·p interpolation between the k-points) on 16 vCPUs (AMD EPYC).", "Together these used 2.8 vCPU-hours."]}}